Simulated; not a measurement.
{"formula": "SrCuAu4Sn2", "space_group": "R-3m", "property": "electric field gradients and quadrupole couplings", "method": {"name": "r²SCAN", "program": "dft", "known_error": "These runs use's own PAW data, which differ from the ground state's."}, "notes": ["The gradients are for atoms at rest. Vzz is the tensor's principal value of largest size. A coupling is the size of eQVzz/h, for the isotope's tabulated quadrupole moment Q (Stone, IAEA, INDC(NDS)-0833, 2021). A site's number counts its element's sites in the structure's order.", "Spin–orbit coupling is left out, which can move the gradients at and beside Au and Sn. In our tests it moved some heavy elements' by next to nothing, and Bi's in Bi₂Se₃ by over half."], "caution": "Some of these results are doubtful; see the notes after them.", "values": {"sites": {"Sr": {"Vzz_1e21_V_per_m2": -0.23, "asymmetry": 0.0, "isotope": "87Sr", "quadrupole_coupling_size_MHz": 1.7, "highest_NQR_line_MHz": 0.283}, "Cu": {"Vzz_1e21_V_per_m2": 1.4, "asymmetry": 0.0, "isotope": "63Cu", "quadrupole_coupling_size_MHz": 7.46, "highest_NQR_line_MHz": 3.73}, "Au1": {"Vzz_1e21_V_per_m2": 8.09, "asymmetry": 0.0, "Vzz_axis": "along c (towards a neighbouring Sn)", "isotope": "197Au", "quadrupole_coupling_size_MHz": 107, "highest_NQR_line_MHz": 53.5}, "Au2": {"Vzz_1e21_V_per_m2": 11.8, "asymmetry": 0.0, "Vzz_axis": "along c (towards a neighbouring Cu)", "isotope": "197Au", "quadrupole_coupling_size_MHz": 156, "highest_NQR_line_MHz": 78.1}, "Sn": {"Vzz_1e21_V_per_m2": 3.68, "asymmetry": 0.0}}}, "structure": {"cell": {"a": 4.619, "c": 28.272}, "sites": [["Sr", "3a", 0, 0, 0], ["Cu", "3b", 0, 0, 0.5], ["Au", "6c", 0, 0, 0.1454], ["Au", "6c", 0, 0, 0.4044], ["Sn", "6c", 0, 0, 0.2448]], "relaxed_in": "r²SCAN", "starting_structure": "a calculated one from the Alexandria database"}, "ground_state": {"method": "r²SCAN", "program": "dft", "energy_above_hull_meV_per_atom": 77, "magnetic_order": "none"}, "notes_on_the_results": {"notes": ["By Löwdin's projections in the DFT code, Au1's d orbitals hold 9.72 electrons, and dxy + dx²−y² − (dxz + dyz)/2 − dz² is +0.03, with z along the axis of Vzz; Au2's d orbitals hold 9.67 electrons, and dxy + dx²−y² − (dxz + dyz)/2 − dz² is −0.05, with z along the axis of Vzz. These counts move charge from anions to cations, so they compare only between sites with like neighbours, and to about 0.03 electron. A positive imbalance makes Vzz more positive, but uneven p orbitals, which aren't counted, often outweigh it.", "The gradient at Au1 and Au2 is less sure than the known error says. Those of linear gold(I) were 11 to 38% too small, and those of square-planar gold(III) up to 1.9 mm/s off, most of all where the measured one is near zero.", "At Sr, Cu and Sn, a coarser mesh of k-points may change the gradient by up to a quarter, or by 0.04 × 10²¹ V/m² where it is small."]}, "run_times": {"this_property": ["r²SCAN single point with electric field gradients (8 atoms, 2,700 k-points): 2.1 min on 4 vCPUs (Intel Xeon).", "r²SCAN single point with electric field gradients on a coarser k-mesh as a check (8 atoms, 1,323 k-points): 84 s on 4 vCPUs (Intel Xeon).", "r²SCAN single point (8 atoms, 578 k-points): 29 s on 4 vCPUs (AMD EPYC).", "Together these used 16 vCPU-minutes."]}}